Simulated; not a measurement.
{"material": "Y2Ru3Ge5", "space_group": "Ibam (72)", "method": "Plane-wave PAW DFT in our DFT code, on a perfect, fully ordered crystal, which may really be disordered, or stable only at another pressure or temperature. The main method, r²SCAN, relaxed it at 0 K within its space group, and searched its primitive cell for a lower electronic or magnetic state. Its Fermi surface is in r²SCAN, PBEsol, LAK (the meta-GGA of Lebeda, Aschebrock and Kümmel), HSE06 and r²SCAN with spin–orbit coupling, all from that structure and any moments, with no further search. Spin–orbit coupling is left out unless it's named. The interpolated bands were cut into sheets at a row of energies, for a thermal mean at 295 K, and Chambers's formula was summed over the electrons' semiclassical orbits on them, without magnetic breakdown. Except in any section on phonons, the scattering isn't calculated. Every state is assumed to have either the same mean free path λ or the same relaxation time, whose size then cancels from the weak-field Hall coefficient. In r²SCAN, PBEsol, LAK, HSE06 and r²SCAN with spin–orbit coupling the sheets are the program's coarser ones, since the run with the usual ones failed. The Hall tensors for assumed scattering in r²SCAN, PBEsol, LAK, HSE06 and r²SCAN with spin–orbit coupling, at 295 K, and any bands' parts of them, come instead from further runs, in which our own code summed the weak-field limit of Chambers's formula over the sheets' triangles, with no orbits. Those sheets were cut at the usual accuracy. In LAK that sum took a denser row of energies, since its terms change sharply with energy.", "definitions": "The Hall tensor R is that of E = (R B) × J, and is negative for electrons. Its mean is a third of its trace. The Hall density is 1/|eR|, from that mean, and counts the carriers only for a single round pocket. ρλ is the resistivity times an equal path, and its mean is that of the mean conductivity. The Hall mobility is the size of the mean R over the mean resistivity, so in an anisotropic metal it mixes directions. It's left out where the anisotropy is extreme, or puts it above the mobility for every choice of axes. The ballistic conductance is per area of the named plane. x lies along a, y in the plane of a and b, and z at right angles to both.", "tests": "Our tests, as shares of a Hall tensor's largest component (or of 0.5e-10 m³/C, if that is more), for assumed scattering: in the main method, finer meshes and sheets moved about 4,000 metals' tensors at 0 K by a median 0.3%, about one in 100 by over 10%, and the worst by 56%. Our own sum over the triangles stands in for the orbits where the usual sheets failed, where ρλ differs over tenfold between directions, or where the tensors at 0 and 295 K lie very far apart. In PBEsol, VASP with BoltzTraP2 repeated 131 cells of up to 8 atoms within a median 2.5% for equal paths and 5% for equal times, though a tenth were over about 20% off, and the worst 73%. The finer settings moved the mean transverse magnetoresistance at 100 T nm by a median 0.3% of itself and up to 20%, where it's over 0.001%. HSE06's k-mesh is twice as coarse as the others', and neither it nor the phonons' meshes were tested.", "lab_check": "Our Hall coefficients missed their lab check, which was fixed beforehand for equal paths. In 15 nonmagnetic compounds at room temperature, two of them silicides and none an aluminide, the main method's differed from the measured ones by a median 59%, with one sign wrong, and 5 of 14 elements' signs were wrong too. For equal times the compounds' differed by 57%, with no sign wrong. With the phonons' own scattering they differed by 39%, with no sign wrong, in the 14 that gave a value. Most of the measurements are of films or were read off figures, and three doubtful ones were left out. Other studies of three of our worst misses, which we looked for only afterwards, differ from those used by up to tenfold and lie nearer to ours, so these figures may overstate our errors up to twofold.", "doubts": ["Some of these results are doubtful; see the notes after them."], "with_the_phonons'_scattering": "Its phonons weren't calculated, so its stability is unchecked too.", "Hall_coefficient_at_295_K_for_assumed_scattering_1e-10_m3_C": {"r²SCAN": {"equal_mean_free_paths": {"field along a": -19.0, "field along b": 7.68, "field along c": 9.07, "mean": -0.737}, "equal_relaxation_times": {"field along a": -1.6, "field along b": 12.1, "field along c": 12.1, "mean": 7.55}}, "PBEsol": {"equal_mean_free_paths": {"field along a": -25.8, "field along b": 11.5, "field along c": 6.68, "mean": -2.54}, "equal_relaxation_times": {"field along a": -6.26, "field along b": 15.7, "field along c": 11.7, "mean": 7.05}}, "LAK": {"equal_mean_free_paths": {"field along a": -14.2, "field along b": 3.68, "field along c": 9.37, "mean": -0.39}, "equal_relaxation_times": {"field along a": 4.58, "field along b": 10.0, "field along c": 11.4, "mean": 8.68}}, "HSE06": {"equal_mean_free_paths": {"field along a": -43.4, "field along b": 0.683, "field along c": -11.1, "mean": -18.0}, "equal_relaxation_times": {"field along a": -13.5, "field along b": 8.53, "field along c": -0.589, "mean": -1.85}}, "r²SCAN with spin–orbit coupling": {"equal_mean_free_paths": {"field along a": -23.8, "field along b": 8.95, "field along c": 3.21, "mean": -3.87}, "equal_relaxation_times": {"field along a": -7.61, "field along b": 14.9, "field along c": 12.3, "mean": 6.52}}}, "its_mean_for_equal_paths": {"sign": "All 5 methods with a value have it negative, though they share that assumption.", "range_across_methods_1e-10_m3_C": 17.6, "as_percent_of_their_mean_size": 340.0, "equal_times_give_the_opposite_sign_in": ["r²SCAN", "PBEsol", "LAK", "r²SCAN with spin–orbit coupling"]}, "from_that_mean": {"HSE06": {"sign": "as of electrons", "Hall_density_1e22_per_cm3": 0.348, "Hall_density_per_atom": 0.0609, "Hall_mobility_for_each_nm_of_path_cm2_V_s": 2.12}}, "by_band_in_r²SCAN_for_equal_paths": {"about": "The bands near the Fermi level, upwards in energy, but for those with next to no part. Two that a screw axis sticks together on a face of the zone count as one.", "bands": [{"percent_of_the_conductivity": 0.2, "part_of_the_mean_Hall_coefficient_1e-10_m3_C": 1.15}, {"percent_of_the_conductivity": 53.6, "part_of_the_mean_Hall_coefficient_1e-10_m3_C": 76.9}, {"percent_of_the_conductivity": 46.1, "part_of_the_mean_Hall_coefficient_1e-10_m3_C": -78.8}, {"percent_of_the_conductivity": 0.0, "part_of_the_mean_Hall_coefficient_1e-10_m3_C": -0.011}]}, "magnetoresistance": {"about": "The rise of the resistivity in a field, in % and to no finer than 0.001, for equal paths. It depends only on the field times the path. A mean is over fields and currents along x, y and z. These values have no lab check.", "transverse_mean": {"r²SCAN": {"100 T nm": 7.5, "1000 T nm": 160.0}, "PBEsol": {"100 T nm": 7.1, "1000 T nm": 160.0}, "LAK": {"100 T nm": 7.7, "1000 T nm": 160.0}, "HSE06": {"100 T nm": 8.2, "1000 T nm": 160.0}, "r²SCAN with spin–orbit coupling": {"100 T nm": 6.7, "1000 T nm": 160.0}}, "longitudinal_mean": {"r²SCAN": {"100 T nm": 3.3, "1000 T nm": 30.0}, "PBEsol": {"100 T nm": 3.2, "1000 T nm": 29.0}, "LAK": {"100 T nm": 3.3, "1000 T nm": 30.0}, "HSE06": {"100 T nm": 4.0, "1000 T nm": 36.0}, "r²SCAN with spin–orbit coupling": {"100 T nm": 2.7, "1000 T nm": 27.0}}, "in_r²SCAN_at_100_T_nm": {"field along x": {"current along x": 3.4, "current along y": 7.6, "current along z": 5.5}, "field along y": {"current along x": 14.0, "current along y": 5.3, "current along z": 8.7}, "field along z": {"current along x": 5.6, "current along y": 4.1, "current along z": 1.3}}}, "Fermi_surface": {"r²SCAN": {"rho_lambda_1e-16_ohm_m2": {"along a": 87.7, "along b": 219.0, "along c": 52.5, "mean": 85.7}, "mean_speed_1e5_m_s": 3.68, "ballistic_conductance_1e15_S_m2": {"(001)": 0.117, "(100)": 0.0803, "(010)": 0.0485, "(110)": 0.0723, "(101)": 0.113, "(011)": 0.108, "(111)": 0.106}}, "PBEsol": {"rho_lambda_1e-16_ohm_m2": {"along a": 79.9, "along b": 192.0, "along c": 53.6, "mean": 82.5}, "mean_speed_1e5_m_s": 3.35, "ballistic_conductance_1e15_S_m2": {"(001)": 0.117, "(100)": 0.087, "(010)": 0.0539, "(110)": 0.0786, "(101)": 0.114, "(011)": 0.109, "(111)": 0.108}}, "LAK": {"rho_lambda_1e-16_ohm_m2": {"along a": 88.1, "along b": 245.0, "along c": 51.4, "mean": 86.1}, "mean_speed_1e5_m_s": 3.84, "ballistic_conductance_1e15_S_m2": {"(001)": 0.118, "(100)": 0.0797, "(010)": 0.0452, "(110)": 0.071, "(101)": 0.114, "(011)": 0.109, "(111)": 0.107}}, "HSE06": {"rho_lambda_1e-16_ohm_m2": {"along a": 86.0, "along b": 321.0, "along c": 48.5, "mean": 84.8}, "mean_speed_1e5_m_s": 4.62, "ballistic_conductance_1e15_S_m2": {"(001)": 0.124, "(100)": 0.0815, "(010)": 0.0392, "(110)": 0.0706, "(101)": 0.118, "(011)": 0.113, "(111)": 0.11}}, "r²SCAN with spin–orbit coupling": {"rho_lambda_1e-16_ohm_m2": {"along a": 94.0, "along b": 234.0, "along c": 55.0, "mean": 90.7}, "mean_speed_1e5_m_s": 3.59, "ballistic_conductance_1e15_S_m2": {"(001)": 0.111, "(100)": 0.0751, "(010)": 0.0457, "(110)": 0.0677, "(101)": 0.107, "(011)": 0.103, "(111)": 0.101}}}, "at_0_K": {"Hall_coefficient_1e-10_m3_C": {"r²SCAN": {"equal_mean_free_paths": {"field along a": -2.38, "field along b": -5.92, "field along c": 40.1, "mean": 10.6}, "equal_relaxation_times": {"field along a": 37.2, "field along b": 11.9, "field along c": 31.0, "mean": 26.7}}, "PBEsol": {"equal_mean_free_paths": {"field along a": -29.8, "field along b": -4.59, "field along c": 16.9, "mean": -5.83}, "equal_relaxation_times": {"field along a": 15.3, "field along b": 9.28, "field along c": 19.2, "mean": 14.6}}, "LAK": {"equal_mean_free_paths": {"field along a": 16.7, "field along b": -9.24, "field along c": 63.2, "mean": 23.6}, "equal_relaxation_times": {"field along a": 55.1, "field along b": 11.1, "field along c": 40.4, "mean": 35.5}}, "HSE06": {"equal_mean_free_paths": {"field along a": -72.6, "field along b": -24.8, "field along c": 2.31, "mean": -31.7}, "equal_relaxation_times": {"field along a": -5.32, "field along b": 3.19, "field along c": -8.69, "mean": -3.6}}, "r²SCAN with spin–orbit coupling": {"equal_mean_free_paths": {"field along a": -82.2, "field along b": -10.6, "field along c": 34.6, "mean": -19.4}, "equal_relaxation_times": {"field along a": -28.5, "field along b": 16.1, "field along c": 28.7, "mean": 5.45}}}, "largest_change_of_a_component_with_finer_meshes_and_sheets_in_r²SCAN": {"equal_mean_free_paths": {"1e-10_m3_C": 0.24, "percent_of_the_largest_component": 0.6}, "equal_relaxation_times": {"1e-10_m3_C": 0.38, "percent_of_the_largest_component": 1.0}}}, "copper_calculated_likewise": {"Hall_coefficient_at_295_K_1e-10_m3_C": {"with_the_phonons'_scattering": {"r²SCAN": -0.399, "PBEsol": -0.389, "RPBE": -0.477}, "equal_mean_free_paths": {"r²SCAN": -0.357, "PBEsol": -0.358, "LAK": -0.35, "HSE06": -0.375}, "equal_relaxation_times": {"r²SCAN": -0.452, "PBEsol": -0.453, "LAK": -0.444, "HSE06": -0.472}}, "transverse_magnetoresistance_at_100_T_nm_percent": {"r²SCAN": 0.027, "PBEsol": 0.027, "LAK": 0.027, "HSE06": 0.028}}, "structure_in_r²SCAN": {"conventional_cell": {"lengths_A": [9.821, 12.4098, 5.7525], "angles_deg": [90.0, 90.0, 90.0]}, "primitive_vectors_A": [[-4.9105, 6.2049, 2.8763], [4.9105, -6.2049, 2.8763], [4.9105, 6.2049, -2.8763]], "fractional_sites": [["Y", 0.3613, 0.2312, 0.5925], ["Y", 0.6387, 0.7688, 0.4075], ["Y", 0.8613, 0.2688, 0.1301], ["Y", 0.1387, 0.7312, 0.8699], ["Ru", 0.25, 0.25, 0.0], ["Ru", 0.75, 0.75, 0.0], ["Ru", 0.6469, 0.0922, 0.7392], ["Ru", 0.3531, 0.9078, 0.2608], ["Ru", 0.1469, 0.4078, 0.5547], ["Ru", 0.8531, 0.5922, 0.4453], ["Ge", 0.25, 0.75, 0.5], ["Ge", 0.75, 0.25, 0.5], ["Ge", 0.458, 0.25, 0.208], ["Ge", 0.042, 0.25, 0.792], ["Ge", 0.542, 0.75, 0.792], ["Ge", 0.958, 0.75, 0.208], ["Ge", 0.089, 0.1741, 0.2631], ["Ge", 0.911, 0.8259, 0.7369], ["Ge", 0.589, 0.3259, 0.9148], ["Ge", 0.411, 0.6741, 0.0852]]}, "notes_on_the_results": {"doubts": ["In HSE06 the program found a gap on its coarse mesh, and warned that it may be false.", "The mean Hall coefficient's sign depends on the scattering: r²SCAN's for equal paths is the opposite of that for equal times, and so may be wrong.", "In r²SCAN its bands' parts of the mean Hall coefficient for equal paths nearly cancel, so unequal scattering could change even its sign.", "In r²SCAN its ρλ differs 4.2-fold between directions, so a polycrystal's Hall coefficient can lie far from this mean.", "In r²SCAN, PBEsol and HSE06 the Hall tensor's terms change sharply with energy, which our row of energies may not resolve, so at 295 K it may be 10% off or more."]}, "run_times": ["relaxation of the crystal in our DFT code, with no result as it ran out of memory: 1,196 s on 32 vCPUs (Intel Xeon).", "r²SCAN relaxation of the crystal, with a search for lower electronic states, in our DFT code (20 atoms): 124 s on one H100.", "r²SCAN Fermi sheets at 295 K, with their orbits in a magnetic field, in our DFT code, in which at least one calculation stopped for want of memory: 214 s on 16 vCPUs (AMD EPYC).", "r²SCAN Fermi sheets at 295 K, with their orbits in a magnetic field, in our DFT code (20 atoms): 408 s on 16 vCPUs (Intel Xeon).", "r²SCAN Fermi sheets at 0 K, with their orbits in a magnetic field, in our DFT code, 2 runs (20 atoms): 105 to 982 s each on 16 vCPUs (AMD EPYC, Intel Xeon).", "PBEsol Fermi sheets at 295 K, with their orbits in a magnetic field, in our DFT code, in which at least one calculation stopped for want of memory: 672 s on 16 vCPUs (Intel Xeon).", "PBEsol Fermi sheets at 295 K, with their orbits in a magnetic field, in our DFT code (20 atoms): 123 s on 16 vCPUs (Intel Xeon).", "PBEsol Fermi sheets at 0 K, with their orbits in a magnetic field, in our DFT code (20 atoms): 119 s on 16 vCPUs (Intel Xeon).", "LAK Fermi sheets at 295 K, with their orbits in a magnetic field, in our DFT code, in which at least one calculation stopped for want of memory: 686 s on 16 vCPUs (Intel Xeon).", "LAK Fermi sheets at 295 K, with their orbits in a magnetic field, in our DFT code (20 atoms): 377 s on 16 vCPUs (Intel Xeon).", "LAK Fermi sheets at 0 K, with their orbits in a magnetic field, in our DFT code (20 atoms): 122 s on 16 vCPUs (AMD EPYC).", "HSE06 Fermi sheets at 295 K, with their orbits in a magnetic field, in our DFT code, in which at least one calculation stopped for want of memory: 2,523 s on 16 vCPUs (Intel Xeon).", "HSE06 Fermi sheets at 295 K, with their orbits in a magnetic field, in our DFT code (20 atoms): 228 s on 16 vCPUs (AMD EPYC).", "HSE06 Fermi sheets at 0 K, with their orbits in a magnetic field, in our DFT code (20 atoms): 518 s on 16 vCPUs (AMD EPYC).", "r²SCAN with spin–orbit coupling Fermi sheets at 295 K, with their orbits in a magnetic field, in our DFT code, in which at least one calculation stopped for want of memory, 2 runs: 228 to 377 s each on 16 vCPUs (Intel Xeon).", "r²SCAN with spin–orbit coupling Fermi sheets at 295 K, with their orbits in a magnetic field, in our DFT code (20 atoms): 234 s on 32 vCPUs (AMD EPYC 9755).", "r²SCAN with spin–orbit coupling Fermi sheets at 0 K, with their orbits in a magnetic field, in our DFT code, in which at least one calculation stopped for want of memory: 1,093 s on 16 vCPUs (Intel Xeon).", "r²SCAN with spin–orbit coupling Fermi sheets at 0 K, with their orbits in a magnetic field, in our DFT code (20 atoms): 510 s on 32 vCPUs (Intel Xeon).", "r²SCAN Fermi sheets at 295 K, for the sum over their triangles, in our DFT code (20 atoms): 501 s on 16 vCPUs (AMD EPYC).", "PBEsol Fermi sheets at 295 K, for the sum over their triangles, in our DFT code (20 atoms): 1,610 s on 16 vCPUs (Intel Xeon).", "LAK Fermi sheets at 295 K, for the sum over their triangles, in our DFT code, 2 runs (20 atoms): 1,700 to 2,177 s each on 16 vCPUs (Intel Xeon).", "HSE06 Fermi sheets at 295 K, for the sum over their triangles, in our DFT code (20 atoms): 4,377 s on 16 vCPUs (Intel Xeon).", "r²SCAN with spin–orbit coupling Fermi sheets at 295 K, for the sum over their triangles, in our DFT code, in which at least one calculation stopped for want of memory: 369 s on 16 vCPUs (Intel Xeon).", "r²SCAN with spin–orbit coupling Fermi sheets at 295 K, for the sum over their triangles, in our DFT code (20 atoms): 2,706 s on 32 vCPUs (Intel Xeon)."]}